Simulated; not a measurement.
{"formula": "Y2PtCu3Ga4", "space_group": "P-4m2", "property": "plasma frequency and Fermi velocity", "method": {"name": "r²SCAN", "program": "The DFT code and BoltzTraP2 26.3.1", "known_error": "In our tests on 28 metals, its plasma frequencies missed the measured ones by 13% in the median and were mostly too high, most of all in the magnets Fe and FeSn, at 1.7 and 2.6 times the measured."}, "notes": ["BoltzTraP2 interpolated the bands from 1932 irreducible k-points. The sums over the Fermi surface are at 300 K, without spin–orbit coupling. The plasma frequency is Drude's, unscreened. All electrons are taken to have one mean free path λ, which isn't calculated. Correlations that make electrons heavier are left out."], "values": {"plasma_frequency_eV": 5.26, "rms_fermi_velocity_1e5_m_per_s": 6.25, "resistivity_times_mean_free_path_1e-16_ohm_m2": 11.5, "lowest_plasma_frequency_eV": 4.16, "highest_plasma_frequency_eV": 5.74, "resistivity_times_mean_free_path_along_best_axis_1e-16_ohm_m2": 9.66, "resistivity_times_mean_free_path_along_worst_axis_1e-16_ohm_m2": 18.6}, "structure": {"cell": {"a": 4.098, "c": 10.199}, "sites": [["Y", "2g", 0, 0.5, 0.253], ["Pt", "1a", 0, 0, 0], ["Cu", "1b", 0.5, 0.5, 0], ["Cu", "2g", 0, 0.5, 0.6317], ["Ga", "1c", 0.5, 0.5, 0.5], ["Ga", "1d", 0, 0, 0.5], ["Ga", "2g", 0, 0.5, 0.8632]], "relaxed_in": "r²SCAN", "starting_structure": "a calculated one from the Alexandria database"}, "ground_state": {"method": "r²SCAN", "program": "dft", "energy_above_hull_meV_per_atom": 35, "magnetic_order": "none"}, "notes_on_the_results": {"notes": ["The plasma frequency is 5.74 eV in the ab plane and 4.16 along c, with a root mean square of 5.26. On their own k-mesh, these sums have 0.46 states per eV and atom at the Fermi level.", "The resistivity times λ is 9.66 × 10⁻¹⁶ Ω m² in the ab plane and 18.6 along c, with a harmonic mean of 11.5."]}, "run_times": {"this_property": ["r²SCAN single point with band energies (10 atoms, 256 k-points, bands at 56 k-points): 26 s on 4 vCPUs (AMD EPYC).", "r²SCAN single point with band energies, 9 runs (10 atoms, 256 k-points): from 15 s (bands at 135 k-points) to 44 s (bands at 966 k-points) on 16 vCPUs, summing to 4.3 min.", "BoltzTraP2, band interpolation and Boltzmann transport, 5 runs (10 atoms): from 5 s (7 bands, 56 irreducible k-points) to 29 s (8 bands, 1,932 irreducible k-points) on 4 vCPUs (AMD EPYC), summing to 57 s.", "Together these used 74 vCPU-minutes."]}}